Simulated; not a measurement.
{"reaction": "[SiF₂(OH)₃]⁻ + HF ⇌ [SiF₃(OH)₂]⁻ + H₂O", "what": "Exchange of hydroxide, oxide or water for HF, to give Si(IV) with 3 × fluoride, at a net charge of −1", "ligand": {"name": "fluoride", "as_a_neutral_molecule": "HF", "SMILES_without_its_movable_protons,_and_with_its_donors_numbered": "[F-:1]"}, "about": "An equilibrium in water at 25 °C and infinite dilution, of the sort that decides what wet etches, cleans and polishes dissolve and keep in solution. A complex here has one central atom, and is given in its lowest form found, with whatever number of bound waters that has. Ions and ligands are crossed to fill series, so many of these species would really precipitate, polymerise or react further, or form too slowly to be seen, and none of that is considered.", "series": ["Exchange of hydroxide, oxide or water for HF, to give M(IV) with 3 × fluoride, at a net charge of −1", "Exchange of hydroxide, oxide or water for L, with a charge of 0, to give Si(IV) with 3 × L, at a net charge of −1", "Exchange of hydroxide, oxide or water for HF, to give Si(IV) with n × fluoride, at a net charge of −1", "Exchange of hydroxide, oxide or water for HF, to give Si(IV) with 3 × fluoride, at a net charge of q"], "method": {"solvent": "There are two models of the water, both inside a continuum. The fuller one gives each solute 12 explicit outer waters, beyond any that are bound to its centre. The other has no outer waters. The continuum has no hydrogen bonds, and hydrates small or highly charged ions too weakly, so without outer waters a reaction that neutralises charge is often too favourable by many powers of ten.", "structures": "The learned potential OrbMol-v2, with a cheap continuum and corrections from DFT, searched the number of bound waters, the donors, the protons' places, the shape and the conformation. The lowest forms were then relaxed in B3LYP-D4 by PySCF, in C-PCM water with SMD's radii, with def2-SVP on H to F, def2-TZVP on heavier atoms (less the main groups' f functions), and diffuse functions on N, chalcogens and halogens. They were ranked by their free energy in ωB97M-V, the main method, less 8 kJ/mol for each bound water, which is our estimate of its gain from outer waters. The lowest was given outer waters, as were any close second and any likely form with one or two more bound waters, which may last only among outer ones. The lowest of those was then taken, by that method and the potential's vibrations, or by DFT's own where those were in doubt. It's used in every method. The model with no outer waters uses the form from which that cluster was begun, which needn't be its own lowest. Except under its clusters, a species is described below as it is with no outer waters.", "outer_waters": "The learned potential searched about 250 arrangements of the outer waters on that form, and B3LYP-D4 relaxed the whole of the likeliest cluster in which the solute keeps its protons and ligands. Its vibrations are from one-sided differences of DFT's forces, less the potential's estimate of their anharmonic error. A solute X has the chemical potential of X(H₂O)₁₂, less that of (H₂O)₁₂ at a twelfth of the liquid's concentration. One minimum so stands for the liquid's many arrangements. Bound waters may come off as it relaxes, which leaves more than 12 outer ones, and those further ones are subtracted at water's own chemical potential. The solute's conformation isn't searched again among the waters, so it may keep an inner hydrogen bond that they would really open. A free ligand, or an ion with only water's ligands, usually has the mean of two or three independent searches. Any CCSD(T) value with outer waters is ωB97M-V's, plus what CCSD(T) changes in the reaction without them, in which each proton is for this counted as H₃O⁺ less H₂O. There is none if a species has another form among the waters.", "free_energies": "All methods share the terms for nuclear motion: a rigid rotor with B3LYP-D4's unscaled harmonic vibrations, from differences of its forces, with Grimme's free-rotor entropy for modes under about 100 cm⁻¹. Small imaginary wavenumbers, which waters' nearly free turns often give, count as real. The terms include the spin's multiplicity and the symmetry number, which for a complex and its clusters is that of its donors on the nearest ideal polyhedron, halved if it's chiral and its ligand isn't. A linear complex has the whole molecule's, if that is larger. Other forms, conformers and orbital degeneracy aren't counted. Solutes are at 1 mol/L, and water is the pure liquid.", "energies": "Final energies are single points by PySCF, in the def2-TZVPD basis with density fitting, in SMD's continuum of water at 25 °C, with SMD18's radii for Br and I and at least 2 Å for each metal. Elements past Kr have def2's scalar-relativistic core potentials, and there is no other relativity, no spin–orbit coupling and no counterpoise correction. The second continuum is C-PCM, with 1.2 times the van der Waals radii (1.32 Å for H, and at least 2.4 Å for metals) and no surface tensions. The values in a vacuum are on the same structures. There most ions with two or more negative charges don't bind their last electrons, which only the basis holds in. CCSD(T) is a composite estimate of its basis limit in a vacuum, with ωB97M-V's solvation energy added: Hartree–Fock in quadruple zeta, MP2's correlation extrapolated from triple and quadruple zeta (both by PySCF), and Psi4's DLPNO-CCSD(T) less its local MP2 in triple zeta, with its normal cut-offs, but for a tight one on pairs and looser ones on triples. The bases are jun-cc-pV(n+d)Z for H, B to F and Al to Cl, cc-pwCVnZ for the d block, and aug-cc-pwCVnZ less its highest diffuse shell for the heavier p block, with core potentials from Cu on. The d block's outer cores and the heavier p block's d shells are correlated, and other cores are frozen. On 14 small reactions of ours, the local approximation was 0.014 eV (0.6% of their mean size) from canonical CCSD(T) on average, and at most 0.04 eV (3%), and bound every complex a little too weakly.", "water": "With outer waters, a water molecule's chemical potential is the step from (H₂O)₁₂ to (H₂O)₁₃, by the means of about 16 searches of each. Without them, it's that of one molecule in the continuum, at 55.34 mol/L.", "properties": "Charges, spins and Wiberg's bond orders are of ωB97M-V's orbitals in SMD, in intrinsic atomic orbitals that are built on the free atoms' Hartree–Fock orbitals. The frontier levels are that calculation's too, where the lowest empty one is often a diffuse state, and the dipole is about the centre of mass.", "tests": "Of 464 species that were searched again with twice the starts, 13 came out over 14 kJ/mol lower with outer waters, which is 2.5 powers of ten in a constant, and 13 as much higher. The largest fall was 25 kJ/mol. Of 925 searches of outer waters on ions that had several, 1 ended over 25 kJ/mol above their middle one, or the lower of two. Such a stray is left out, but wouldn't be noticed in a complex with a ligand, which nearly always has only one. In 189 reactions with no outer waters, ωB97M-V/def2-QZVPPD was 2.9 kJ/mol from the main method on average (4.2% of their free energies' mean size). In 189 reactions with no outer waters, ωB97M-V by Psi4 was 0.9 kJ/mol from the main method on average (1.3% of their free energies' mean size).", "runs": "The runs below include those on rival forms, whose warnings needn't apply to the forms that are used."}, "results": [{"model": "with 12 outer waters", "equation": "[SiF₂(OH)₃]⁻ + HF ⇌ [SiF₃(OH)₂]⁻ + H₂O", "known_error": "We found too few measured constants of this sort to check it. As a rough guide, this is the check of our binding constants. Against 553 binding constants that were measured, or follow from measured constants, ωB97M-V's values with 12 outer waters were 2.5 powers of ten off on average (50% of their mean size), with a mean error of +1.8.", "scatter": "Independent searches of one solute's outer waters scatter by about 6 kJ/mol, which here is a standard deviation of about 1.5 in the value.", "log₁₀ K of exchange": {"ωB97M-V": 5.5, "PBE0-D3(BJ)": 4.5, "r²SCAN-D4": 3.9, "CCSD(T)": 5.6}, "agreement": "The 4 methods agree in sign, and span 1.7, or 31% of ωB97M-V's value. They share the structures and the model of the water, whose errors aren't in that spread."}, {"model": "with no outer waters", "equation": "[SiF₂(OH)₃]⁻ + HF ⇌ [SiF₃(OH)₂]⁻ + H₂O", "known_error": "We found too few measured constants of this sort to check it. As a rough guide, this is the check of our binding constants. Against 553 binding constants that were measured, or follow from measured constants, ωB97M-V's values with no outer waters were 9.3 powers of ten off on average (185% of their mean size), with a mean error of +9.3.", "log₁₀ K of exchange": {"ωB97M-V": 7.9, "PBE0-D3(BJ)": 7.8, "r²SCAN-D4": 8.3, "LC-ωPBE-D3(BJ)": 7.8, "CCSD(T)": 8.0}, "agreement": "The 5 methods agree in sign, and span 0.5, or 6% of ωB97M-V's value. They share the structures and the model of the water, whose errors aren't in that spread.", "in_another_continuum": {"ωB97M-V in C-PCM": 7.8}}], "free_energy's_parts_kJ_per_mol": {"ωB97M-V energy in a vacuum": -56.2, "ωB97M-V SMD solvation": 5.6, "B3LYP-D4 nuclear motion, with spin and symmetry": 5.6, "total with no outer waters": -45.0, "ωB97M-V change to the model with outer waters": 13.4, "total with 12 outer waters": -31.6}, "species": [{"species": "[SiF₂(OH)₃]⁻", "spin": "singlet", "coordination_number": 5, "shape": "trigonal bipyramidal", "opposite_each_other": ["F and F"], "bonds_to_the_centre": [{"donor": "F", "B3LYP-D4_lengths_Å": [1.698, 1.755], "ωB97M-V_bond_orders": [0.48, 0.46]}, {"donor": "OH", "B3LYP-D4_lengths_Å": [1.681, 1.681, 1.681], "ωB97M-V_bond_orders": [0.69, 0.69, 0.69]}], "ωB97M-V_charges_e": {"Si": 1.95, "F, on average": -0.67, "OH, on average": -0.54}, "most_positive_proton": {"on": "O", "ωB97M-V_charge_e": 0.401, "B3LYP-D4_bond_length_Å": 0.968}, "ωB97M-V_levels_eV": {"highest filled": -10.849, "lowest empty": 0.795}, "ωB97M-V_dipole_D": 5.21, "ωB97M-V_SMD_solvation_energy_kJ_per_mol": -275.7, "CCSD_T1_diagnostic": 0.0119, "B3LYP-D4_zero_point_energy_kJ_per_mol": 128.3, "symmetry_number": 6, "searched": {"relaxations by the learned potential": 264, "constitutions ranked by DFT": 6, "forms that DFT began to relax": 5}, "its_clusters_with_outer_waters": [{"hydrogen_bonds_given_to_the_outer_waters": 3, "hydrogen_bonds_taken_from_them": 6, "ωB97M-V_charge_on_them_e": -0.15, "B3LYP-D4_bonds_to_the_centre_Å": {"F": [1.724, 1.75], "OH": [1.669, 1.67, 1.684]}, "ωB97M-V_chemical_potential_less_that_with_no_outer_waters_kJ_per_mol": 10.9}]}, {"species": "HF", "spin": "singlet", "most_positive_proton": {"on": "F", "ωB97M-V_charge_e": 0.511, "B3LYP-D4_bond_length_Å": 0.936}, "ωB97M-V_most_negative_donor's_charge_e": -0.51, "ωB97M-V_levels_eV": {"highest filled": -14.327, "lowest empty": 2.126}, "ωB97M-V_dipole_D": 2.17, "ωB97M-V_SMD_solvation_energy_kJ_per_mol": -17.9, "CCSD_T1_diagnostic": 0.01, "B3LYP-D4_zero_point_energy_kJ_per_mol": 23.4, "symmetry_number": 1, "searched": {"relaxations by the learned potential": 88, "constitutions ranked by DFT": 1, "forms that DFT began to relax": 1}, "its_clusters_with_outer_waters": [{"hydrogen_bonds_given_to_the_outer_waters": 1, "hydrogen_bonds_taken_from_them": 2, "ωB97M-V_charge_on_them_e": 0.17, "ωB97M-V_chemical_potential_less_that_with_no_outer_waters_kJ_per_mol": -12.1}, {"hydrogen_bonds_given_to_the_outer_waters": 1, "hydrogen_bonds_taken_from_them": 1, "ωB97M-V_charge_on_them_e": 0.16, "ωB97M-V_chemical_potential_less_that_with_no_outer_waters_kJ_per_mol": -9.1}, {"hydrogen_bonds_given_to_the_outer_waters": 1, "hydrogen_bonds_taken_from_them": 2, "ωB97M-V_charge_on_them_e": 0.17, "ωB97M-V_chemical_potential_less_that_with_no_outer_waters_kJ_per_mol": -8.6}]}, {"species": "[SiF₃(OH)₂]⁻", "spin": "singlet", "coordination_number": 5, "shape": "trigonal bipyramidal", "opposite_each_other": ["F and F"], "bonds_to_the_centre": [{"donor": "F", "B3LYP-D4_lengths_Å": [1.648, 1.694, 1.728], "ωB97M-V_bond_orders": [0.57, 0.5, 0.48]}, {"donor": "OH", "B3LYP-D4_lengths_Å": [1.672, 1.672], "ωB97M-V_bond_orders": [0.7, 0.7]}], "ωB97M-V_charges_e": {"Si": 2.0, "F, on average": -0.65, "OH, on average": -0.53}, "most_positive_proton": {"on": "O", "ωB97M-V_charge_e": 0.406, "B3LYP-D4_bond_length_Å": 0.968}, "ωB97M-V_levels_eV": {"highest filled": -11.315, "lowest empty": 0.819}, "ωB97M-V_dipole_D": 3.74, "ωB97M-V_SMD_solvation_energy_kJ_per_mol": -257.2, "CCSD_T1_diagnostic": 0.0117, "B3LYP-D4_zero_point_energy_kJ_per_mol": 97.9, "symmetry_number": 2, "searched": {"relaxations by the learned potential": 352, "constitutions ranked by DFT": 7, "forms that DFT began to relax": 5}, "B3LYP-D4_harmonic_wavenumbers_cm⁻¹": "167 173 386 394 417 424 427 459 471 477 664 689 812 857 940 978 3816 3818", "B3LYP-D4_atoms_Å": "Si 0.000 0.000 0.000; F -0.151 -1.517 0.627; F -1.247 0.537 1.014; F 1.268 -0.588 -1.016; O 1.052 1.060 0.751; O -0.931 0.392 -1.332; H 1.952 1.018 0.397; H -0.498 0.187 -2.173", "its_clusters_with_outer_waters": [{"hydrogen_bonds_given_to_the_outer_waters": 2, "hydrogen_bonds_taken_from_them": 5, "ωB97M-V_charge_on_them_e": -0.14, "B3LYP-D4_bonds_to_the_centre_Å": {"F": [1.655, 1.706, 1.733], "OH": [1.658, 1.659]}, "ωB97M-V_chemical_potential_less_that_with_no_outer_waters_kJ_per_mol": 5.3}], "the_first_cluster's_B3LYP-D4_atoms_Å": "Si 0.000 0.000 0.000; F -0.006 -1.604 0.407; F -0.368 0.349 1.629; F 0.383 -0.496 -1.616; O 1.419 0.850 0.111; O -1.421 0.693 -0.504; H 1.799 1.120 -0.760; H -1.477 0.883 -1.471; O -0.197 4.421 0.740; H -0.439 5.339 0.933; H -0.745 3.859 1.353; O -0.472 -2.654 2.993; H -0.311 -2.260 2.116; H -0.378 -3.608 2.851; O -1.443 1.612 -3.076; H -2.208 1.690 -3.665; H -0.661 1.408 -3.656; O -1.549 2.743 2.375; H -2.382 2.546 1.887; H -1.027 1.928 2.236; O 0.045 3.730 -1.943; H -0.637 3.090 -2.235; H -0.138 3.931 -0.997; O 0.837 1.207 -4.488; H 0.975 0.261 -4.736; H 1.500 1.408 -3.797; O 4.108 3.486 -0.626; H 4.199 4.425 -0.848; H 3.460 3.459 0.124; O 2.225 3.161 1.355; H 1.912 2.284 1.026; H 1.457 3.748 1.178; O -3.576 1.812 0.725; H -2.824 1.385 0.243; H -3.936 2.461 0.101; O 2.247 2.112 -2.185; H 3.006 2.597 -1.788; H 1.483 2.738 -2.084; O 1.078 -1.461 -5.197; H 0.453 -1.886 -4.560; H 0.693 -1.617 -6.073; O -0.545 -2.461 -3.209; H -0.290 -1.768 -2.561; H -1.487 -2.309 -3.378"}], "run_times": ["a search by a learned potential (OrbMol-v2, with a cheap continuum), with single points by B3LYP-D4 in C-PCM water in PySCF, 4 runs (2 to 11 atoms): 18 to 71 s each on 8 vCPUs (AMD EPYC, Intel Xeon).", "relaxation of the likeliest forms by B3LYP-D4 in C-PCM water, in PySCF, 4 runs (2 to 9 atoms): 16 to 103 s each on 4 vCPUs (AMD EPYC).", "a search by a learned potential (OrbMol-v2, with a cheap continuum), with single points and forces by B3LYP-D4 in C-PCM water in PySCF, 2 runs (11 to 12 atoms): 95 to 107 s each on 8 vCPUs (AMD EPYC).", "vibrations by B3LYP-D4 in C-PCM water, in PySCF, 4 runs (2 to 9 atoms): 5 to 99 s each on 4 vCPUs (AMD EPYC).", "def2-TZVPD single points in PySCF, in four functionals in SMD water, and in ωB97M-V also in C-PCM and a vacuum, 6 runs (2 to 9 atoms): 9 to 128 s each on 4 vCPUs (AMD EPYC).", "a search for forms with more bound waters by a learned potential (OrbMol-v2, with a cheap continuum), with single points by B3LYP-D4 in C-PCM water in PySCF, 2 runs (11 to 12 atoms): 21 to 22 s each on 8 vCPUs (AMD EPYC, Intel Xeon).", "a search of outer waters by a learned potential (OrbMol-v2, with a cheap continuum), 5 runs (38 to 45 atoms): 374 to 795 s each on 32 vCPUs (AMD EPYC, Intel Xeon).", "relaxation with outer waters by B3LYP-D4 in C-PCM water, in PySCF, 5 runs (38 to 45 atoms): 295 to 767 s each on 16 vCPUs (AMD EPYC, Intel Xeon).", "vibrations with outer waters by B3LYP-D4 in C-PCM water, in PySCF, 5 runs (38 to 45 atoms): 856 to 1,975 s each on 32 vCPUs (AMD EPYC).", "def2-TZVPD single points in PySCF, in three functionals in SMD water, 2 runs (44 to 45 atoms): 590 to 687 s each on 16 vCPUs (AMD EPYC, Intel Xeon).", "def2-TZVPD single points in PySCF, in three functionals in SMD water, 3 runs (38 atoms): 551 to 857 s each on 8 vCPUs (AMD EPYC, Intel Xeon)."]}